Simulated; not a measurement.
{"formula": "Zr3Pd4Zn2", "space_group": "C2/m", "property": "relaxed structure and formation energy", "method": {"name": "r²SCAN", "program": "dft", "known_error": "On alloys and other crystals with few anions or none in our tests, it missed measured formation enthalpies by 0.05 eV per atom and volumes by 1.5% on average. Its competing phases and elements may have used any of our builds. Put on one zero, their energies agreed within 0.13 meV per atom in nine of ten, but about one magnetic run in fifty ended in another state."}, "notes": ["A learned potential took the relaxation's first steps, and DFT finished it. No distortion of lower symmetry was looked for, except any that an order of spins or orbitals brings, so the crystal may be unstable against one.", "The hull is built from a list of measured and predicted phases of these elements, in the same method. Most of those were relaxed by a learned potential and then loosely by DFT, which in a few left the potential's cell as it was.", "In our tests the cohesive energies of 22 transition metals missed by 0.4 eV per atom on average, and a compound carries its elements' errors in proportion.", "The states at the Fermi level are averaged over about 0.1 eV.", "A label such as Zr1 counts that element's sites, in the structure's order.", "The formation energy is relative to ω-Zr (lower in r²SCAN than its usual form), fcc Pd (ferromagnetic in r²SCAN, unlike the real metal; the moments lower that metal by about 10 meV per Pd atom) and hcp Zn.", "Our list of phases has no other structure of this formula, so none was compared."], "caution": "Some of these results are doubtful; see the notes after them.", "structure": {"cell": {"a": 8.243, "b": 4.673, "c": 8.276, "beta": 101.34}, "sites": [["Zr", "2a", 0, 0, 0], ["Zr", "4i", 0.3728, 0, 0.2666], ["Pd", "4i", 0.0469, 0, 0.3375], ["Pd", "4i", 0.3119, 0, 0.9242], ["Zn", "4i", 0.2717, 0, 0.5983]], "relaxed_in": "r²SCAN", "before_relaxation": {"source": "a calculated one from the Alexandria database", "space_group": "C2/m", "cell": {"a": 8.261, "b": 4.708, "c": 8.349, "beta": 100.08}, "sites": [["Zr", "2a", 0, 0, 0], ["Zr", "4i", 0.3726, 0, 0.2632], ["Pd", "4i", 0.0475, 0, 0.3377], ["Pd", "4i", 0.3158, 0, 0.9234], ["Zn", "4i", 0.2736, 0, 0.5975]]}}, "values": {"formation_energy_eV_per_atom": -0.601, "energy_above_hull_meV_per_atom": 69, "cohesive_energy_eV_per_atom": 4.65, "band_gap_eV": 0.0, "states_at_fermi_level_per_eV_per_atom": 0.64, "unenhanced_sommerfeld_coefficient_mJ_per_K2_per_mol_of_atoms": 1.5, "density_g_per_cm3": 8.82, "volume_Å3_per_atom": 17.37, "magnetic_order": "none", "dimensions_of_bonding": 3, "is_polar": false, "nearest_neighbours_Å": {"Pd–Zn": 2.55, "Zr–Pd": 2.74}, "neighbours": {"Zr1": "8 Pd (2 at 2.74, 2 at 2.76 and 4 at 2.81 Å) and 6 Zr (2 at 3.41 and 4 at 3.51 Å)", "Zr2": "7 Pd at 2.74 to 3.30 Å, 4 Zn (1 at 2.92, 2 at 2.94 and 1 at 3.02 Å) and 3 Zr (1 at 3.41 and 2 at 3.51 Å)", "Pd1": "4 Zn (1 at 2.55, 2 at 2.77 and 1 at 2.78 Å), 4 Zr (3 at 2.74 and 1 at 2.86 Å) and 1 Pd at 2.94 Å", "Pd2": "1 Zn at 2.65 Å, 7 Zr at 2.76 to 3.30 Å and 4 Pd (2 at 2.93, 1 at 3.11 and 1 at 3.30 Å)", "Zn": "5 Pd at 2.55 to 2.78 Å, 2 Zn at 2.83 Å and 4 Zr (1 at 2.92, 2 at 2.94 and 1 at 3.02 Å)"}, "lowest_mixture_of_other_formulas": [{"formula": "Zr2Pd3Zn", "space_group": "P4mm", "share_of_atoms": 0.667, "formation_energy_eV_per_atom": -0.705, "structure_is_from": "OQMD"}, {"formula": "ZrPdZn", "space_group": "P-62m", "share_of_atoms": 0.333, "formation_energy_eV_per_atom": -0.6, "structure_is_from": "our own calculations"}], "energy_above_that_mixture_meV_per_atom": 69}, "notes_on_the_results": {"notes": ["In a separate calculation of its elastic constants at 0 K, a strain lowered the structure's energy, so it came out mechanically unstable. These values are for it undistorted.", "No lower state came from starting with parallel or opposed spins."]}, "run_times": {"relaxation_and_ground_state": ["The learned potential PET-MAD, first guess at the structure, which DFT may not use (9 atoms): 10 s on 4 vCPUs (AMD EPYC).", "r²SCAN single point, 4 runs (9 atoms): from 8 s to 15 s (both of those: 240 k-points, light settings) on 4 vCPUs, summing to 46 s.", "r²SCAN single point, 9 runs: from 8 s (9 atoms, 240 k-points, spin-polarised, light settings) to 34 s (18 atoms, 120 k-points, spin-polarised, light settings) on 16 vCPUs, summing to 2.6 min.", "r²SCAN relaxation (9 atoms, 256 k-points, 7 steps): 16 s on 16 vCPUs (AMD EPYC).", "r²SCAN single point with band energies (9 atoms, 300 k-points, bands at 369 k-points): 22 s on 16 vCPUs (Intel Xeon).", "Together these used 55 vCPU-minutes."]}}